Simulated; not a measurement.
{"formula": "YAlO3", "space_group": "Pnma", "property": "point defect", "of": {"defect": "interstitial Al"}, "method": {"name": "r²SCAN supercell at one k-point, searched from several starting structures in PBEsol, corrected for its size, and set against HSE06's band edges, with the energies of the states that are stable or nearly so from a larger supercell of 200 atoms", "program": "VASP 6.6.1, with our DFT code for the band edges and the permittivity, and pydefect 0.10.1 for the correction", "known_error": "This sort of defect wasn't checked systematically, but donors' levels deeper than 0.1 eV were 0.4 eV from measured ones on average, and anion vacancies' 0.6 eV; formation energies were 0.5 eV off for Schottky and Frenkel pairs, nearly all in halides, and a like calculation of neutral oxygen vacancies was 0.8 eV off; those tests had no larger supercell."}, "notes": ["Charges from +3 to +1 were calculated, in a supercell of 80 atoms whose images lie 10.4 Å apart. There, at one mean-value k-point, away from Γ, VASP relaxed 17 defect structures with PBEsol, and then, with r²SCAN, the best at each charge that the defect held. A relaxation stops, often at its first step in the second functional, once it is predicted to gain under 4 meV more in the first or 8 meV in the second, and that gain is counted. One that runs out of steps may have up to 50 meV left. The size correction (after Kumagai and Oba) uses a static permittivity of 16.2 to 17.6 by axis.", "The remaining notes are on the crystal's structure and ground state.", "The gap in r²SCAN is typically 20 to 30% too narrow, by our tests."], "caution": "Some of these results are doubtful; see the notes after them.", "structure": {"cell": {"a": 5.326, "b": 7.378, "c": 5.18}, "sites": [["Y", "4c", 0.0528, 0.25, 0.4879], ["Al", "4a", 0, 0, 0], ["O", "4c", 0.4783, 0.25, 0.584], ["O", "8d", 0.2066, 0.5443, 0.7063]], "relaxed_in": "r²SCAN", "starting_structure": "a calculated one from the Materials Project"}, "values": {"host_band_gap_eV": 7.36, "stable_charges": [3, 2, 1, 0], "further_charges_may_be_stable": true, "transition_levels": [{"charges": "+3/+2", "above_valence_band_eV": 4.7, "below_conduction_band_eV": 2.66}, {"charges": "+2/+1", "above_valence_band_eV": 4.89, "below_conduction_band_eV": 2.47}, {"charges": "+1/0", "above_valence_band_eV": null, "below_conduction_band_eV": null}], "formation_energy_with_fermi_level_at_valence_band_top_eV": {"+3": -6.0, "+2": -1.3, "+1": 3.59, "0": null}, "formation_energy_with_fermi_level_in_mid_gap_eV": 5.04, "growth_for_these_energies": {"favours_the_defect": "most", "chemical_potentials_from_elements_at_0_K_eV": {"Al": -0.18}, "in_equilibrium_with": ["solid Y₃Al₅O₁₂ from the Materials Project", "solid YAl₂ from the Materials Project"]}, "opposite_growth": {"chemical_potentials_from_elements_at_0_K_eV": {"Al": -6.86}, "in_equilibrium_with": ["O₂ gas at 1000 K and 1 bar", "solid Y₂O₃ from the Materials Project"], "adds_to_formation_energy_eV": 6.68}, "unpaired_electrons": {"+3": 0, "+2": 1, "+1": 0}, "capture_of_a_carrier": {"charge_before": 2, "captures": "hole", "zero_phonon_line_eV": 4.7, "relaxation_energy_eV": 1.9, "mean_phonon_energy_meV": null, "huang_rhys_factor": null, "classical_barrier_to_nonradiative_capture_eV": null, "emission_peak_if_radiative_eV": 2.8, "emission_width_at_300_K_eV": 0.83}}, "ground_state": {"method": "r²SCAN", "program": "our DFT code", "energy_above_hull_meV_per_atom": 0, "magnetic_order": "none"}, "notes_on_the_results": {"notes": ["Aligned by the mean electrostatic potential, HSE06's valence-band top lies 0.82 eV below r²SCAN's, and its conduction-band bottom 0.28 eV above r²SCAN's, whose gap is 6.27 eV with the supercell's settings. Unless it is said below, a deep level stays put while those edges move, so its depth changes by that edge's shift.", "With r²SCAN, VASP also relaxed the states that are stable or nearly so in a larger supercell, of 200 atoms whose images lie 13.8 Å apart, and corrected them likewise. That changed their energies by +0.06 eV at +3, +0.14 eV at +2 and −0.01 eV at +1. The results include those changes, while the structures, the relaxation that follows a capture and any other state's energy are the first cell's. Counting from the valence-band top, the first cell alone gave (+3/+2) at 4.61 eV; (+2/+1) at 5.04 eV; (+1/0) not settled. A still larger cell might move (+2/+1) by up to as much again, either way.", "The level (+1/0) isn't settled: at a charge of 0, its electron might trap itself in so polar a crystal, and no distortion that would trap it was calculated. It isn't known whether the defect can turn negative.", "At a charge of +3, it has 4 O at 1.70 to 1.74 Å. At a charge of +2, with one unpaired electron and 60% of the atoms' spin on one Y, it has 5 O at 1.77 to 2.14 Å, and one Y atom has moved 1.1 Å away from it. At a charge of +1, it has 3 O at 1.77 to 1.85 Å, and one Y atom has moved 1.1 Å away from it.", "From its element at 0 K, whatever else that would form, it costs 0.18 eV less.", "At a charge of +2 the defect can capture a hole from the valence-band top, which frees 4.70 eV. The atoms then rearrange, by 27.3 amu^½ Å in mass-weighted distance, and give 1.90 eV to phonons, so the emission peaks at 2.80 eV. Of that relaxation, 0.42 eV is the correction for the cell's size, mostly for the ions' polarisation beyond it. The motion and its forces are only those within the cell. An atom moves by 1.5 Å or more, so that distance is too long if a like site lies nearer. By the forces that set off that motion, the phonons' mean energy is 47 meV, and so the Huang–Rhys factor is 40. That makes the band 0.71 eV wide at half its height in the cold, and 0.83 eV at 300 K. The two states' parabolas cross 1.0 eV up, which is the classical barrier to capture without light. Any error in HSE06's gap passes into these energies. One pair of parabolas doesn't describe so long a move, so the phonons' energy, the Huang–Rhys factor and the barrier can't be trusted. The hole is taken from its band's edge, though by this method it first traps itself in this crystal, by 0.49 eV, which would lower the zero-phonon line by as much. In our tests in GaN, this method's emission peaks were 0.15 to 0.9 eV too low.", "These further numbers aren't settled. With a calculated band mass of 1.9 free-electron masses, a hydrogen-like model would bind the electron at a charge of 0 by roughly 0.094 eV.", "These numbers aren't settled, and are only for information. With the Fermi level at the valence-band top, the formation energy came out at 10.86 eV or less at a charge of 0. A bound isn't a run's energy, but that of the next charge with a weakly bound carrier added.", "O₂ is taken as no richer than at 1000 K and 1 bar, and all else is at 0 K. With the Fermi level less than 2.00 eV above the valence-band top its energy is below zero, so it would form until it had pushed the Fermi level back.", "The size correction reaches 1.6 eV in the first supercell, so the energy at a charge of +3 is less sure. The charge +2 is stable by only 0.09 eV, which is within this method's error, so it may not be stable at all. Each charge's spin was chosen at a k-point that splits degenerate levels, and in PBEsol unless another came close there, so a higher one may be the true one. Only its likeliest places were calculated, so a lower one may have been missed. Only the nearest neighbours are listed, so longer bonds may be left out. HSE06 often makes so wide a gap too narrow, by a few tenths of an eV or, in the widest, by over 2 eV, so levels may lie further from one edge or both than is given, and one just inside the true gap may be missed. The edges' error also passes into the formation energies of charged states, and of those with a shallow or localised carrier."]}, "run_times": {"this_property": ["Our DFT code, r²SCAN single point (20 atoms, 54 k-points): 7 s on 4 vCPUs (Intel Xeon 6975P-C).", "Our DFT code, HSE06 single point with band energies (20 atoms, 24 k-points, bands at 6 k-points): 25 s on 16 vCPUs (Intel Xeon 6975P-C).", "Our DFT code, r²SCAN single point with band energies (20 atoms, 96 k-points, bands at 4 k-points): 18 s on 4 vCPUs (Intel Xeon Platinum 8488C).", "Our DFT code, r²SCAN DFPT Γ-point phonons, permittivity and Born charges with their ground state (20 atoms, 54 k-points, further k-points of its own for the field's response): 4 s on one H100 GPU.", "pydefect, finite-size charge corrections, 25 runs: 2 to 3 s each on 4 vCPUs, summing to 59 s.", "Its runs, timed or not, include those on the perfect crystal, and any on an element, but not those behind its hull of competing phases."]}}